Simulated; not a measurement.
{"formula": "AuAl5Te8", "space_group": "P-42m", "property": "Mössbauer parameters", "of": {"nucleus": "197Au"}, "method": {"name": "r²SCAN+rVV10", "program": "dft", "known_error": "Those of linear gold(I) were 11 to 38% too small, and those of square-planar gold(III) up to 1.9 mm/s off, most of all where the measured one is near zero."}, "notes": ["Spin–orbit coupling is left out, which can move the gradients at and beside Au and Te. In our tests it moved some heavy elements' by next to nothing, and Bi's in Bi₂Se₃ by over half.", "The remaining notes are on the crystal's structure and ground state.", "Without spin–orbit coupling, a narrow gap in r²SCAN+rVV10 of a compound of Sb, Te, Hg or Tl can be too wide as well as too narrow."], "structure": {"cell": {"a": 5.936, "c": 12.207}, "sites": [["Au", "1a", 0, 0, 0], ["Al", "1b", 0.5, 0.5, 0.5], ["Al", "4m", 0, 0.5, 0.2493], ["Te", "4n", 0.2324, 0.2324, 0.3861], ["Te", "4n", 0.2703, 0.2703, 0.8759]], "relaxed_in": "r²SCAN+rVV10", "starting_structure": "a guess, made by putting other elements into a structure that a learned potential had relaxed, and scaling its cell"}, "values": {"sites": {"Au": {"isomer_shift_mm_per_s": null, "quadrupole_splitting_mm_per_s": -0.29, "Vzz_1e21_V_per_m2": -2.77, "asymmetry": 0, "Vzz_axis": "along c"}}}, "ground_state": {"method": "r²SCAN+rVV10", "program": "dft", "energy_above_hull_meV_per_atom": 17, "magnetic_order": "none"}, "notes_on_the_results": {"notes": ["The parameters are for atoms at rest. Velocities are for the γ ray of 77.3 keV. The splitting has the sign of eQVzz, for the ground level's tabulated quadrupole moment Q of +547 mb (Stone, IAEA, INDC(NDS)-0833, 2021).", "At Au the isomer shift comes out as −0.90 mm/s.", "By Löwdin's projections in the DFT code, Au's d orbitals hold 9.81 electrons, and dxy + dx²−y² − (dxz + dyz)/2 − dz² is −0.02, with z along the axis of Vzz. These counts move charge from anions to cations, so they compare only between sites with like neighbours, and to about 0.03 electron. A positive imbalance makes Vzz more positive, but uneven p orbitals, which aren't counted, often outweigh it.", "The isomer shift is against a source in Pt, from the density at the nucleus by a straight line that is fitted to the measured shifts of 12 sites. It misses those by nearly a fifth of their range, so the shift isn't given as a value."]}, "run_times": {"this_property": ["r²SCAN+rVV10 single point with electric field gradients (14 atoms, 100 k-points): 45 s on 4 vCPUs (Intel Xeon).", "r²SCAN+rVV10 single point (14 atoms, 100 k-points): 42 s on 4 vCPUs (AMD EPYC).", "Together these used 5.8 vCPU-minutes."]}}